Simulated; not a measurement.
{"formula": "Hf2TiIn", "space_group": "P4/mmm", "property": "electric field gradients and quadrupole couplings", "method": {"name": "r²SCAN", "program": "dft", "known_error": "In our tests on 74 crystals, none a known magnet or with a U, 83 quadrupole couplings lay typically 10% from the measured ones, but small ones can be far off, and in four salts with nearly degenerate d orbitals Fe's Mössbauer splittings were mostly 1.6 to 3 times too large."}, "notes": ["The gradients are for atoms at rest. Vzz is the tensor's principal value of largest size. A coupling is the size of eQVzz/h, for the isotope's tabulated quadrupole moment Q (Stone, IAEA, INDC(NDS)-0833, 2021).", "Spin–orbit coupling is left out, which can move the gradients at and beside Hf and In. In our tests it moved some heavy elements' by next to nothing, and Bi's in Bi₂Se₃ by over half.", "The gradients are those of the magnetic state, whose order, uneven filling of the orbitals or slight distortion can give a site a gradient or an asymmetry that the structure's symmetry forbids. Where it makes a site's atoms differ, the largest is given. An NQR line leaves out the hyperfine field of that order, which would split it.", "The remaining notes are on the crystal's structure and ground state.", "r²SCAN can give a metal moments that are too large, or that the real one lacks, and can choose the wrong order."], "caution": "Some of these results are doubtful; see the notes after them.", "structure": {"cell": {"a": 3.502, "c": 6.808}, "sites": [["Hf", "2g", 0, 0, 0.2393], ["Ti", "1c", 0.5, 0.5, 0], ["In", "1d", 0.5, 0.5, 0.5]], "relaxed_in": "r²SCAN", "starting_structure": "a calculated one from the Alexandria database"}, "values": {"sites": {"Hf": {"Vzz_1e21_V_per_m2": -1.31, "asymmetry": 0.0, "isotope": "177Hf", "quadrupole_coupling_size_MHz": 107, "highest_NQR_line_MHz": 22.9}, "Ti": {"Vzz_1e21_V_per_m2": 4.28, "asymmetry": 0.0, "isotope": "49Ti", "quadrupole_coupling_size_MHz": 25.5, "highest_NQR_line_MHz": 5.47}, "In": {"Vzz_1e21_V_per_m2": -5.48, "asymmetry": 0.0, "Vzz_axis": "along c (towards a neighbouring Ti)", "isotope": "115In", "quadrupole_coupling_size_MHz": 102, "highest_NQR_line_MHz": 17.0}}}, "ground_state": {"method": "r²SCAN", "program": "dft", "energy_above_hull_meV_per_atom": 18, "magnetic_order": "antiferromagnetic"}, "notes_on_the_results": {"notes": ["By Löwdin's projections, In's p orbital along the axis of Vzz holds 0.95 electrons, and the two across it 0.83 each on average. These counts move charge from anions to cations, so they compare only between sites with like neighbours, and to about 0.03 electron. In our tests an imbalance of under 0.2 electron followed the gradient poorly.", "At Hf and Ti, a coarser mesh of k-points may change the gradient by up to a quarter, or by 0.04 × 10²¹ V/m² where it is small."]}, "run_times": {"this_property": ["r²SCAN single point with electric field gradients, 2 runs (8 atoms, spin-polarised): 19 s (1,134 k-points) and 43 s (2,304 k-points) on 16 vCPUs (Intel Xeon).", "r²SCAN single point (8 atoms, 1,568 k-points, spin-polarised): 59 s on 16 vCPUs (Intel Xeon).", "Together these used 32 vCPU-minutes."]}}